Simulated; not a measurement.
{"formula": "SrBi4Si3O13", "space_group": "P6_3", "property": "piezoelectric response", "method": {"name": "r²SCAN, from the Berry phases and stresses of strained cells, the Born charges and the vibrations at Γ, at 0 K", "program": "dft", "known_error": "In our tests of r²SCAN on three crystals like wurtzite, d₃₃ was 2 to 20% from the measured one, and a soft crystal's coefficients, or those whose electrons' and atoms' parts largely cancel, can be much further off."}, "notes": ["The coefficients are the independent ones of one domain, in Voigt's notation, with x along a and y in the plane of a and b. e is for a held strain, and d for a free crystal. Both change sign in the inverted crystal.", "The values leave out spin–orbit coupling.", "The remaining notes are on the crystal's structure and ground state.", "With spin–orbit coupling a gap in r²SCAN is usually too narrow, so it needn't be nearer the real one than the gap without."], "caution": "Some of these results are doubtful; see the notes after them.", "structure": {"cell": {"a": 9.671, "c": 7.227}, "sites": [["Sr", "2b", "1/3", "2/3", -0.0046], ["Bi", "2b", "1/3", "2/3", 0.4825], ["Bi", "6c", 0.0137, 0.2385, 0.7901], ["Si", "6c", 0.0231, 0.6214, 0.752], ["O", "2a", 0, 0, 0.3497], ["O", "6c", 0.0697, 0.7395, 0.5704], ["O", "6c", 0.0984, 0.7513, 0.9223], ["O", "6c", 0.1179, 0.5228, 0.7431], ["O", "6c", 0.1678, 0.4939, 0.2703]], "relaxed_in": "r²SCAN", "starting_structure": "a guess, made by putting other elements into another crystal's structure, and relaxing or resizing it with learned potentials"}, "values": {"largest_longitudinal_e_C_per_m2": 1.57, "largest_longitudinal_d_pC_per_N": 13.2, "largest_shear_d_pC_per_N": 11.0, "size_of_hydrostatic_d_pC_per_N": 11.5, "largest_longitudinal_g_mV_m_per_N": 58.3, "largest_thickness_coupling_k2_percent": 8.8, "largest_shear_thickness_coupling_k2_percent": 2.5, "largest_clamped_film_e31f_C_per_m2": 0.54, "largest_harvesting_figure_GPa": 1.3, "e_C_per_m2": {"e14": 0.34, "e15": 0.15, "e31": 0.38, "e33": 1.57}, "d_pC_per_N": {"d14": 7.9, "d15": 3.5, "d31": -0.8, "d33": 13.2}, "elastic_constants_GPa": {"C11": 157, "C12": 47.7, "C13": 41.9, "C33": 124, "C44": 43.4}}, "ground_state": {"method": "r²SCAN", "program": "dft", "energy_above_hull_meV_per_atom": 7, "magnetic_order": "none"}, "notes_on_the_results": {"notes": ["The longitudinal e is largest in size along c, at +1.57 C/m². Of that, −0.16 comes from the electrons with the atoms held, and +1.73 from the atoms' shifts.", "A plate's most nearly longitudinal thickness vibration has a coupling k² of up to 8.8%, with the plate's normal along c. Along it, the static permittivity with the cell held is 23.4, and the stiffness against stretching is 124 GPa. A shear thickness vibration's k² is up to 2.5%, with the normal along any direction 41° from c. Its motion is along (x, y, z) = (0.68, −0.28, −0.68) if the normal lies between x and z, with an e of 0.51 C/m² in size and a stiffness at zero field of 48.5 GPa. The static permittivity along that normal is 24.4.", "In a film that its substrate holds in the plane, the transverse coefficient e₃₁,f, which is the charge on its faces for a stretch in the plane, is up to 0.54 C/m² in size, with the film's normal along any direction 62° from c. With that normal, e₃₁,f is +0.54 C/m² for a stretch along (x, y, z) = (−0.40, 0.49, 0.77) if the normal lies between x and z, against −0.12 for one across that. Of the +0.54, +0.01 comes from the electrons with the atoms held, and +0.53 from the atoms' shifts. The harvesting figure e₃₁,f²/ε is up to 1.3 GPa, with the normal along any direction 62° from c, where the film's relative permittivity is 25.7.", "In size, the largest longitudinal d is 13.2 pC/N, along c. The largest voltage coefficient g of a plate with electrodes on its faces, which is d over the free crystal's permittivity, both along its normal, is 58.3 mV m/N, along c. The largest shear coefficient of any cut is 11.0 pC/N in size, with the field along any direction 39° from c, and the shear in a plane that contains the field. The hydrostatic coefficient, which is the polarisation that an equal pressure on all sides gives, is 11.5 pC/N in size. For a field along the polar axis, in whichever sense gives the larger result, the least of the three principal strain coefficients is −0.8 pC/N. That is no further from zero than its error of 0.8 pC/N, so its sign isn't settled.", "The remaining notes are on the crystal's structure and ground state.", "The ground state's band edges weren't searched for again with spin–orbit coupling, so its gap with that may be too wide.", "Without spin–orbit coupling, a wide gap in r²SCAN of an oxide of Bi is typically within about 10% of the measured edge of absorption."]}, "run_times": {"this_property": ["r²SCAN DFPT Γ-point phonons, permittivity and Born charges with their ground state (42 atoms, 36 k-points, further k-points of its own for the field's response): 2.9 min on 16 vCPUs (AMD EPYC).", "r²SCAN single point with Berry-phase polarisation, 3 runs (42 atoms, 36 k-points): 66 to 71 s each on 4 vCPUs (Intel Xeon), summing to 3.4 min.", "r²SCAN single point with Berry-phase polarisation, 2 runs (42 atoms, 36 k-points): 19 to 34 s each on 16 vCPUs.", "Together these used 75 vCPU-minutes."]}}